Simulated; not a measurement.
{"formula": "Ag3Au4Ga4", "space_group": "P-1", "property": "plasma frequency and Fermi velocity", "method": {"name": "r²SCAN", "program": "The DFT code and BoltzTraP2 26.3.1", "known_error": "In our tests on 28 metals, its plasma frequencies missed the measured ones by 13% in the median and were mostly too high, most of all in the magnets Fe and FeSn, at 1.7 and 2.6 times the measured."}, "notes": ["The sums over the Fermi surface are at 300 K, without spin–orbit coupling. The plasma frequency is Drude's, unscreened. All electrons are taken to have one mean free path λ, which isn't calculated. Correlations that make electrons heavier are left out.", "The remaining notes are on the crystal's structure and ground state.", "The crystal's structure is within 0.1 Å of space group Immm."], "caution": "Some of these results are doubtful; see the notes after them.", "values": {"plasma_frequency_eV": 5.9, "rms_fermi_velocity_1e5_m_per_s": 8.94, "resistivity_times_mean_free_path_1e-16_ohm_m2": 13.8, "lowest_plasma_frequency_eV": 5.28, "highest_plasma_frequency_eV": 6.72, "resistivity_times_mean_free_path_along_best_axis_1e-16_ohm_m2": 11.7, "resistivity_times_mean_free_path_along_worst_axis_1e-16_ohm_m2": 16.4}, "structure": {"cell": {"a": 2.998, "b": 4.554, "c": 14.209, "alpha": 99.04, "beta": 96.26, "gamma": 90.21}, "sites": [["Ag", "1a", 0, 0, 0], ["Ag", "2i", 0.1407, 0.6418, 0.2805], ["Au", "2i", 0.3164, 0.8142, 0.6308], ["Au", "2i", 0.4508, 0.4509, 0.9006], ["Ga", "2i", 0.269, 0.2678, 0.5362], ["Ga", "2i", 0.4058, 0.9093, 0.8167]], "relaxed_in": "r²SCAN", "starting_structure": "a calculated one from the Alexandria database"}, "ground_state": {"method": "r²SCAN", "program": "dft", "energy_above_hull_meV_per_atom": 79, "magnetic_order": "none"}, "notes_on_the_results": {"notes": ["The plasma frequency is 6.72 eV along b, 5.62 at 2° from a and 5.28 at 2° from the normal to the ab plane, with a root mean square of 5.90. On their own k-mesh, these sums have 0.29 states per eV and atom at the Fermi level.", "The resistivity times λ is 11.7 × 10⁻¹⁶ Ω m² at 2° from b, 13.9 at 3° from a and 16.4 at 2° from the normal to the ab plane, with a harmonic mean of 13.8.", "A check of the slopes at some points suggests that the interpolation makes the plasma frequency about 4% too low."]}, "run_times": {"this_property": ["r²SCAN single point with band energies, 27 runs (11 atoms, 280 k-points): from 15 s (bands at 320 k-points) to 1.7 min (bands at 906 k-points) on 16 vCPUs, summing to 25 min.", "BoltzTraP2, band interpolation and Boltzmann transport, 3 runs (11 atoms, 6 bands): from 12 s (196 irreducible k-points) to 36 s (1,576 irreducible k-points) on 4 vCPUs (AMD EPYC), summing to 70 s.", "BoltzTraP2, band interpolation and Boltzmann transport, 2 runs (11 atoms, 6 bands): 52 s (4,482 irreducible k-points) and 5.7 min (12,674 irreducible k-points) on 32 vCPUs.", "Together these used 10 vCPU-hours."]}}